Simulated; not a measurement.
{"step": "Al(CH3)2I* → Al(CH3)2* + I*", "face": "Mo(110)", "about": "Part of a network of reactions for the thermal atomic layer deposition of Mo on itself. The slab was cut from the crystal at rev-vdW-DF2's lattice (a = 3.149 Å), and is 6.7 Å thick, with its lowest 50% of atoms held. In rev-vdW-DF2's tests of this slab with Cl, CO and an adatom, a finer k-mesh than the energies' moved an energy of adsorption by up to 0.03 eV (1.5%), a wider cell (where the site was the same) by 0.02 eV (0.8%), and more held layers by 0.02 eV (0.9%), where the percentages are of those energies' mean size. ", "method": "Plane-wave PAW DFT in our DFT code. rev-vdW-DF2 made the structures and vibrations, from starts that learned potentials proposed, and r²SCAN+rVV10, optB88-vdW and RPBE are single points on those structures. optB88-vdW is close kin to rev-vdW-DF2, so their agreement shows little, and RPBE has no dispersion, so it binds large fragments too weakly. A star marks what is adsorbed. Each fragment is alone in its cell on a clean face, where a film that grows is crowded and rough. Energies are electronic, with no zero-point energy unless they say so. The slab is Mo64, with its lowest 32 atoms held, in a cell of 1.12 nm² by 27.5 Å, with a dipole correction. Its k-mesh is 2×2 shifted for structures and 3×3 for energies, which are extrapolated from a Gaussian smearing of 0.2 eV. Each energy had a search for lower electronic states. rev-vdW-DF2's also tested for a magnet, and the other methods have spin only where it found one. Wavenumbers are with the slab held still, so by the reduced mass the stretch of a bond to one of its atoms is too low, by up to about half where that atom is much the lighter. Reactants and products are each at their lowest found, and apart, from runs that aren't among those timed here. Free molecules and solids were relaxed in rev-vdW-DF2 too, in cells and meshes of their own, and each method has one cutoff for them and the slab. Atoms count as bonded within 1.22 times the sum of their covalent radii plus 0.1 Å, and hollows of different stacking aren't told apart.", "search": "The learned potential PET-MAD began 18 scans and 40 guesses with the bonds half made, and refined the lowest, which it also tried at 24 other places. Another learned potential climbed from 32 copies of the lowest tops. DFT tried 3 of the lowest paths, and a lower one may exist. Moves between sites and conformers are taken to be faster than the step. One calculator jumped between all these structures, which is the likely cause of any warning on its trajectory's energy.", "known_errors": ["Against 15 barriers of small molecules on Ru, Rh, Ir and NiAl, derived from measurements (three are those of functionals that match molecular beams, one of them RPBE), the mean absolute error was 0.41 eV (46% of the mean size) in rev-vdW-DF2, 0.50 (55%) in r²SCAN+rVV10, 0.35 (39%) in optB88-vdW and 0.16 (18%) in RPBE. On average rev-vdW-DF2 put the 7 from the gas 0.56 eV (77%) too low, the 5 splittings on the surface 0.29 eV (31%) too low and the 3 recombinations 0.28 eV (22%) too high. In rev-vdW-DF2, 29 differences between them of over 0.2 eV (0.87 on average) were 58% off, and 86% had the right sign. So rev-vdW-DF2 missed our pass mark (0.2 eV and 25%, with differences under 50% off and 85% right in sign). RPBE met it. Trends between faces are barely tested. No measured case had a halogen, a precursor or a large ligand, or was on Mo or a silicide.", "In all 26 whole reactions that were checked against tabulated enthalpies (of metal halides, carbonyls and RuO₄), all four methods put the way from the gaseous precursor to the film too far uphill, by a mean 1.6 to 1.9 eV a molecule (47% to 57% of the mean size). Their spread doesn't show this error, and how it's shared among the steps is unknown.", "A random 162 steps were searched again on PET-MAD alone, about three times as hard and from another seed. In rev-vdW-DF2 its top was over 0.1 eV lower (about 14% of a typical barrier) in 24, and that much higher in 11. Only 10 of the lower ones were converged saddles that lead to the products, and those were at most 0.5 eV lower.", "As a test of the program alone, VASP made r²SCAN+rVV10 single points on the same structures for 1099 steps of smaller fragments without spin. Its barriers differed from our DFT code's by a mean 0.004 eV (0.6% of their mean size), and by at most 0.03."], "outcome": "On the lowest proposed path DFT couldn't converge this step's saddle, so the barrier is only an estimate, which may be too high or too low. The top is no stationary point: DFT relaxed it with its reacting coordinates held where PET-MAD's path was highest, and with springs on any other bond within the adsorbate that was about to part. ", "in_rev-vdW-DF2": {"apart": {"Al(CH3)2*": "Al to 4 Mo; C to 1 Mo", "I*": "I to 3 Mo"}, "at_the_top": {"bonds_to_the_slab_Å": {"I10–Mo(s)": [2.89]}, "own_bonds_Å": {"Al1–C2": 1.94, "Al1–C6": 1.95, "Al1–I10": 2.63}, "bader_charge_e": -0.02, "bader_charges_e": {"Al1": 2.13, "C2": -0.82, "C6": -0.75, "I10": -0.67}, "work_function_eV": {"clean": 4.84, "with_it": 3.61}, "d_band_centre_of_the_bonded_atoms_when_clean_eV": -0.21, "largest_move_of_a_slab_atom_Å": 0.07, "wavenumbers_cm-1": "20i 15 26 30 55 62 75 121 139 147 195 244 553 594 624 694 697 703 1114 1181 1345 1381 1396 1399 2696 2787 2944 3009 3015 3024", "structure_Å": "Al1 0.00 0.00 4.14; C2 -0.57 -1.44 2.98; H3 -1.33 -1.01 2.27; H4 -1.04 -2.31 3.47; H5 0.31 -1.80 2.39; C6 -0.06 0.20 6.08; H7 -0.59 1.11 6.38; H8 0.96 0.26 6.49; H9 -0.56 -0.66 6.55; I10 1.18 1.95 2.83; Mo(s) 1.36 1.13 0.06"}}, "notes": ["Al(CH3)2I* has no energy, as it relaxed to Al(CH3)* + CH3* + I*.", "No barrier was sought between the gas and its adsorbed state."], "run_times": ["a search for a fragment's poses with the learned potential PET-MAD (74 atoms): 481 s on 16 vCPUs (Intel Xeon).", "a search for a step's saddles with the learned potential PET-MAD (74 atoms): 1,183 s on 16 vCPUs (AMD EPYC).", "rev-vdW-DF2 search for a saddle and its ends in our DFT code, with the learned potential PET-MAD choosing the steps, 2 runs (74 atoms): 215 to 3,857 s each on 16 vCPUs (AMD EPYC, Intel Xeon).", "rev-vdW-DF2 relaxation of a slab in our DFT code (64 atoms): 29 s on 16 vCPUs (AMD EPYC).", "rev-vdW-DF2 single point on a slab in our DFT code, with a search for lower electronic states, 3 runs (64 to 74 atoms): 26 to 440 s each on 16 vCPUs (AMD EPYC, Intel Xeon).", "r²SCAN+rVV10 single point on a slab in our DFT code, with a search for lower electronic states, 2 runs (64 to 74 atoms): 130 to 203 s each on 16 vCPUs (AMD EPYC).", "optB88-vdW single point on a slab in our DFT code, with a search for lower electronic states, 2 runs (64 to 74 atoms): 59 to 62 s each on 16 vCPUs (AMD EPYC).", "RPBE single point on a slab in our DFT code, with a search for lower electronic states, 2 runs (64 to 74 atoms): 35 to 94 s each on 16 vCPUs (AMD EPYC, Intel Xeon).", "searches for saddles and their ends with a learned potential, and not DFT (74 atoms): 36 s on one shared H100.", "rev-vdW-DF2 force constants of an adsorbate by finite differences in our DFT code, 2 runs (74 atoms): 520 to 686 s each on 16 vCPUs (AMD EPYC)."]}